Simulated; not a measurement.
{"fragment": "cyclo[CH2CH2CH2CH2CH]", "formula": "C5H9", "face": "RhAl(110)", "about": "Part of a network of reactions for the thermal atomic layer deposition of RhAl on itself. The slab was cut from the crystal at rev-vdW-DF2's lattice (a = 2.990 Å), and is 6.4 Å thick, with its lowest 50% of atoms held and Al and Rh outermost. In rev-vdW-DF2 it had the lowest surface energy of 8 endings of 5 low-index faces that aren't polar, each in its smallest cell, at chemical potentials midway between those of the film's equilibria with its two neighbouring solids. In rev-vdW-DF2's tests of this slab with Cl, CO and an adatom, a finer k-mesh than the energies' moved an energy of adsorption by up to 0.04 eV (2.3%), a wider cell (where the site was the same) by 0.009 eV (0.5%), and more held layers by 0.06 eV (3.7%), where the percentages are of those energies' mean size.", "method": "Plane-wave PAW DFT. rev-vdW-DF2 made the structures and vibrations, from starts that learned potentials proposed, and r²SCAN+rVV10, optB88-vdW and RPBE are single points on those structures. optB88-vdW is close kin to rev-vdW-DF2, so their agreement shows little, and RPBE has no dispersion, so it binds large fragments too weakly. A star marks what is adsorbed. Each fragment is alone in its cell on a clean face, where a film that grows is crowded and rough. Energies are electronic, with no zero-point energy unless they say so. The slab is Al32Rh32, with its lowest 32 atoms held, in a cell of 1.01 nm² by 25 Å, with a dipole correction. Its k-mesh is 2×2 shifted for structures and 3×3 for energies, which are extrapolated from a Gaussian smearing of 0.2 eV. Each energy had a search for lower electronic states. rev-vdW-DF2's also tested for a magnet, and the other methods have spin only where it found one. Free molecules and solids were relaxed in rev-vdW-DF2 too, in cells and meshes of their own, and each method has one cutoff for them and the slab. Atoms count as bonded within 1.22 times the sum of their covalent radii plus 0.1 Å, and hollows of different stacking aren't told apart. Wavenumbers are with the slab held still, so by the reduced mass the stretch of a bond to one of its atoms is too low, by up to about half where that atom is much the lighter.", "search": "The learned potential PET-MAD relaxed 112 starts, which were made by docking it at random sites. It then tried 96 changes to the lowest. Another learned potential relaxed 144 more starts. DFT relaxed 5 of the proposed structures.", "known_errors": ["Against 9 binding energies of H, O and small molecules on Ru, Rh and Ir, derived from measurements, the mean absolute error was 0.33 eV (29% of the mean size) in rev-vdW-DF2, 0.49 (43%) in r²SCAN+rVV10, 0.33 (29%) in optB88-vdW and 0.29 (25%) in RPBE. In rev-vdW-DF2, all of them were too strong. RPBE's error is mostly that of NH₃ and two alkanes, which it binds too weakly or not at all. In rev-vdW-DF2, 7 differences between them of over 0.2 eV (0.61 on average) were 25% off, and 100% had the right sign. So rev-vdW-DF2 missed our pass mark (0.2 eV and 25%, with differences under 50% off and 85% right in sign). Trends between faces are barely tested. No measured case had a halogen, a precursor or a large ligand, or was on Mo or a compound.", "A random 75 early fragments were searched again, about three times as hard and from another seed. In rev-vdW-DF2 that found a state over 0.1 eV lower (3% of a mean formation energy) in 6 of them, by at most 0.8 eV. The larger ones among them had had about 50 to 65 starts on PET-MAD, where later ones have 112."], "first_starts_that_became_something_else_on_PET-MAD": {"cyclo[CH2CH2CH2CHCH]* + H*": 3}, "formation_energy_eV": {"reaction": "5 CH4(g) → cyclo[CH2CH2CH2CH2CH]* + 5.5 H2(g)", "rev-vdW-DF2": 3.76, "r²SCAN+rVV10": 4.22, "optB88-vdW": 3.77, "RPBE": 5.44, "range": "1.68 eV, 39% of their mean size (0.46 eV without RPBE)", "signs": "agree"}, "in_rev-vdW-DF2": {"bonded": "C to 1 Rh", "bonds_to_the_slab_Å": {"C1–Rh(s)": [2.23]}, "own_bonds_Å": {"C1–C3": 1.53, "C3–C6": 1.53, "C6–C9": 1.54, "C1–C12": 1.54, "C9–C12": 1.55}, "bader_charge_e": -0.22, "bader_charges_e": {"C1": -0.13, "C3": 0.03, "C6": 0.02, "C9": 0.02, "C12": 0.02}, "work_function_eV": {"clean": 5.05, "with_it": 4.54}, "d_band_centre_of_the_bonded_atoms_when_clean_eV": -1.61, "largest_move_of_a_slab_atom_Å": 0.16, "wavenumbers_cm-1": "46 64 78 143 192 231 275 436 580 639 741 797 867 872 881 899 974 1001 1017 1051 1118 1131 1153 1171 1211 1235 1252 1283 1288 1375 1414 1427 1443 2577 2857 2867 2880 2900 2917 2975 2977 2992", "poses_and_their_eV_above_it_on_the_structures_mesh": [["C to 1 Rh", 0.0], ["C to 1 Rh", 0.03], ["C to 1 Rh", 0.07]], "structure_Å": "C1 0.00 0.00 2.20; H2 0.25 1.05 2.40; C3 -1.31 -0.40 2.89; H4 -2.24 0.00 2.44; H5 -1.29 0.01 3.93; C6 -1.26 -1.93 2.98; H7 -1.92 -2.35 3.75; H8 -1.62 -2.36 2.00; C9 0.24 -2.25 3.18; H10 0.57 -3.05 2.48; H11 0.44 -2.65 4.19; C12 0.99 -0.92 2.94; H13 1.96 -1.08 2.44; H14 1.22 -0.46 3.92; Rh(s) -0.01 -0.09 -0.02"}, "run_times": ["a search for a fragment's poses with the learned potential PET-MAD (78 atoms): 401 s on 16 vCPUs (Intel Xeon).", "relaxations with a learned potential, and not DFT (78 atoms): 25 s on one shared H100.", "rev-vdW-DF2 relaxation of a slab, 6 runs (64 to 78 atoms): 21 to 325 s each on 16 vCPUs (AMD EPYC, Intel Xeon).", "rev-vdW-DF2 single point on a slab, with a search for lower electronic states, 3 runs (64 to 78 atoms): 12 to 218 s each on 16 vCPUs (AMD EPYC, Intel Xeon).", "r²SCAN+rVV10 single point on a slab, with a search for lower electronic states, 2 runs (64 to 78 atoms): 72 to 352 s each on 16 vCPUs (AMD EPYC, Intel Xeon).", "optB88-vdW single point on a slab, with a search for lower electronic states, 2 runs (64 to 78 atoms): 21 to 36 s each on 16 vCPUs (AMD EPYC).", "RPBE single point on a slab, with a search for lower electronic states, 2 runs (64 to 78 atoms): 18 to 48 s each on 16 vCPUs (AMD EPYC).", "rev-vdW-DF2 force constants of an adsorbate by finite differences in the DFT code, 3 runs (78 atoms): 315 to 373 s each on 16 vCPUs (AMD EPYC)."]}